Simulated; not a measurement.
{"formula": "CsTl2BS3", "space_group": "P2_1/m", "property": "effective masses", "method": {"name": "r²SCAN+rVV10 without spin–orbit coupling or phonons, as the bare bands' conductivity masses, averaged over each edge's carriers at 300 K", "program": "The DFT code and BoltzTraP2 26.3.1", "known_error": "Without spin–orbit coupling, masses in compounds of Tl, Pb, Bi, Po or At can be far off, and in our tests on two lead chalcogenides were about four times the measured ones or more."}, "notes": ["A carrier's mass is the harmonic mean over directions.", "The distance to the next band is the least at one k-point, among the states within 0.1 eV of the edge.", "Spin–orbit coupling on its heavy atoms can change the masses markedly.", "Coordinates of k are in the reciprocal axes of the conventional cell.", "The remaining notes are on the crystal's structure and ground state.", "The gap in r²SCAN+rVV10 is typically 20 to 30% too narrow, by our tests.", "With spin–orbit coupling a gap in r²SCAN+rVV10 is usually too narrow, so it needn't be nearer the real one than the gap without."], "structure": {"cell": {"a": 5.681, "b": 9.745, "c": 6.987, "beta": 95.23}, "sites": [["Cs", "2e", 0.2017, 0.25, 0.0453], ["Tl", "4f", 0.2594, 0.5424, 0.6467], ["B", "2e", 0.5966, 0.25, 0.7141], ["S", "2e", 0.3359, 0.25, 0.5389], ["S", "4f", 0.2844, 0.5861, 0.2001]], "relaxed_in": "r²SCAN+rVV10", "starting_structure": "a calculated one, made by putting other elements into a structure from the Materials Project or the Crystallography Open Database and relaxing it with the learned potential PET-OMat"}, "values": {"electron_mass_mₑ": 0.61, "electron_masses_by_direction_mₑ": {"along b": 0.28, "at 4° from [101]": 1.0, "at 8° from [10−1]": 2.5}, "electron_density_of_states_mass_mₑ": 1.2, "effective_density_of_conduction_states_at_300_K_per_cm3": 3.1e+19, "conduction_bottom_at": "near k = (0.03, 0, 0.43)", "distance_to_the_next_conduction_band_eV": 0.26, "hole_mass_mₑ": 1.6, "hole_masses_by_direction_mₑ": {"along b": 1.0, "at 4° from a": 1.6, "at 4° from the normal to the ab plane": 3.5}, "hole_density_of_states_mass_mₑ": 3.3, "effective_density_of_valence_states_at_300_K_per_cm3": 1.5e+20, "valence_top_at": "near k = (0.43, 0, 0.45)", "distance_to_the_next_valence_band_eV": 0.04}, "ground_state": {"method": "r²SCAN+rVV10", "program": "dft", "energy_above_hull_meV_per_atom": 0, "magnetic_order": "none"}, "run_times": {"this_property": ["r²SCAN+rVV10 single point with band energies, 6 runs (14 atoms, 24 k-points): from 9 s (bands at 52 k-points) to 27 s (bands at 255 k-points) on 16 vCPUs (Intel Xeon), summing to 1.9 min.", "r²SCAN+rVV10 single point with band energies (14 atoms, 24 k-points, bands at 2 k-points): 16 s on 4 vCPUs (Intel Xeon).", "BoltzTraP2, band interpolation and Boltzmann transport (14 atoms, 5 bands, 796 irreducible k-points): 23 s on 4 vCPUs (AMD EPYC).", "Together these used 33 vCPU-minutes."]}}